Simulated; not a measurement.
{"material": "amorphous Fe₅₀Co₃₈B₁₂", "nominal_atomic_percent": {"B": 12.0, "Co": 38.0, "Fe": 50.0}, "how_its_cells_were_made": "The learned potential PET-OMat-S 1.0 cooled 4 melts of about 100 atoms (starting temperature 2600 to 2800 K) at 72 to 77 K/ps, with its pressure corrected to DFT's, to 45% of their starting temperature, and then to 300 K in a few ps. VASP, in r²SCAN at one k-point, with collinear spin from a ferromagnetic start, then relaxed each glass's atoms and volume at 0 K. So fast a quench leaves more disorder than a real glass has, and the composition may really crystallise or unmix.", "cell": "Number 4 of 4. One cell's values scatter about the glass's.", "atoms_in_the_cell": {"B": 12, "Co": 38, "Fe": 50}, "structure": {"method": "A learned potential's quench, relaxed in r²SCAN by VASP.", "cubic_cell_side_angstrom": 10.274, "positions_angstrom": {"B": [[4.78, 9.44, 5.0], [8.52, 8.53, 3.49], [5.6, 8.25, 6.03], [9.12, 7.02, 7.32], [5.72, 4.06, 5.16], [6.47, 7.21, 8.88], [2.7, 0.47, 6.12], [1.12, 5.58, 0.14], [5.67, 6.54, 3.38], [3.61, 3.61, 9.98], [0.0, 9.0, 8.99], [0.6, 3.88, 3.08]], "Co": [[6.87, 2.19, 2.69], [4.09, 5.13, 3.45], [0.8, 1.46, 0.6], [0.08, 3.65, 1.19], [9.1, 10.04, 0.14], [2.7, 7.1, 6.72], [7.19, 8.1, 7.17], [2.31, 0.33, 2.06], [1.49, 5.61, 2.21], [6.79, 1.8, 7.77], [8.39, 3.44, 7.34], [5.03, 2.45, 9.05], [8.85, 3.65, 3.27], [4.8, 7.16, 10.11], [6.04, 7.91, 1.84], [9.11, 2.41, 9.53], [0.53, 2.94, 7.58], [0.53, 7.27, 5.94], [8.83, 1.29, 6.68], [5.87, 4.03, 7.13], [0.14, 9.14, 4.49], [8.83, 1.32, 4.0], [9.66, 5.23, 6.8], [2.46, 9.1, 4.88], [1.89, 8.42, 2.47], [5.23, 3.32, 1.05], [6.23, 10.24, 6.41], [7.13, 3.75, 9.27], [5.67, 5.59, 1.54], [7.92, 10.2, 8.44], [0.73, 1.85, 3.16], [9.4, 5.78, 1.26], [0.2, 7.73, 0.54], [7.77, 6.35, 3.08], [7.05, 2.44, 5.29], [10.05, 9.86, 2.25], [8.95, 1.7, 1.62], [6.45, 4.37, 3.35]], "Fe": [[4.34, 9.38, 3.05], [3.88, 4.84, 5.89], [7.91, 4.66, 5.28], [6.51, 8.4, 4.14], [2.6, 1.08, 8.07], [2.41, 7.28, 0.37], [4.0, 9.35, 6.84], [2.84, 5.7, 8.8], [4.2, 7.41, 4.83], [1.6, 4.95, 6.54], [3.82, 7.15, 2.29], [2.19, 4.03, 4.21], [7.42, 5.73, 7.74], [3.23, 1.53, 0.04], [2.1, 6.54, 4.34], [10.09, 3.09, 5.27], [5.86, 0.71, 4.16], [1.53, 3.51, 9.65], [10.19, 5.38, 4.38], [1.62, 9.61, 10.13], [5.13, 0.13, 8.76], [6.65, 8.97, 10.09], [2.62, 3.0, 1.97], [8.6, 7.74, 9.17], [3.27, 3.47, 7.92], [6.9, 1.39, 0.14], [7.77, 3.89, 1.18], [6.12, 6.16, 5.38], [7.34, 6.11, 0.11], [9.62, 4.9, 9.23], [3.36, 5.17, 0.9], [8.32, 8.06, 1.44], [0.74, 7.03, 8.48], [4.65, 1.86, 6.41], [10.14, 7.32, 3.04], [1.54, 9.23, 7.31], [2.28, 2.52, 5.92], [0.64, 0.73, 5.84], [4.63, 2.85, 3.84], [3.1, 1.08, 4.1], [8.18, 9.81, 5.18], [4.14, 9.37, 0.63], [4.77, 1.18, 1.93], [7.34, 10.1, 2.28], [3.29, 8.4, 8.78], [5.16, 4.98, 9.27], [9.46, 9.02, 7.06], [4.93, 6.89, 7.51], [0.14, 0.76, 8.47], [8.52, 7.17, 5.26]]}}, "density": {"method": "The volume that VASP's r²SCAN gave after the learned potential's quench.", "known_error": "Against 31 measured amorphous metals it was 3% high on average, and its root-mean-square error in a change was 9%.", "g_per_cm3": 7.9}}